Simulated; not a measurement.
{"formula": "Ba7Cr(BO3)6", "space_group": "P-1", "property": "magnetic ground state among collinear orders", "method": {"name": "r²SCAN+U (U = 1 eV on Cr)", "program": "dft", "known_error": "On oxides and halides with a U in our tests, it told rightly whether a magnet has a net moment or is an antiferromagnet in 158 of 184, missed measured ordered moments by 0.3 μB on average, and gave an order to 10 of 11 that really have none. Its competing phases and elements may have used any of our builds. Put on one zero, their energies agreed within 0.13 meV per atom in nine of ten, but about one magnetic run in fifty ended in another state."}, "notes": ["The moments are spins alone, and a site's is that within a sphere whose radius is about 0.4 of its atom's shortest bond.", "A label such as O9 counts that element's sites, in the structure's order.", "The crystal's structure is within 0.1 Å of space group R-3.", "With a U, an order of the d orbitals can distort a crystal far more than it really does."], "caution": "Some of these results are doubtful; see the notes after them.", "values": {"magnetic_order": "ferromagnetic", "kind_of_order_is_decided_in_this_method": false, "net_moment_μB_per_formula_unit": 2.0, "magnetisation_T": 0.05, "site_moments_μB": {"Cr": 1.82, "O9": -0.04}}, "structure": {"cell": {"a": 8.132, "b": 8.139, "c": 8.207, "alpha": 106.04, "beta": 105.63, "gamma": 105.66}, "sites": [["Ba", "1a", 0, 0, 0], ["Ba", "2i", 0.1707, 0.6593, 0.2667], ["Ba", "2i", 0.2681, 0.172, 0.6627], ["Ba", "2i", 0.3399, 0.729, 0.8281], ["Cr", "1h", 0.5, 0.5, 0.5], ["B", "2i", 0.0664, 0.314, 0.3851], ["B", "2i", 0.3138, 0.3842, 0.0657], ["B", "2i", 0.3817, 0.067, 0.3129], ["O", "2i", 0.002, 0.3106, 0.2119], ["O", "2i", 0.0432, 0.7774, 0.5426], ["O", "2i", 0.2077, 0.0022, 0.3106], ["O", "2i", 0.218, 0.4535, 0.9551], ["O", "2i", 0.2526, 0.4248, 0.4998], ["O", "2i", 0.3105, 0.2086, 0.0009], ["O", "2i", 0.4255, 0.5005, 0.2481], ["O", "2i", 0.4562, 0.96, 0.2212], ["O", "2i", 0.4928, 0.2533, 0.4274]], "relaxed_in": "r²SCAN+U (U = 1 eV on Cr)", "starting_structure": "a guess, made by putting other elements into another crystal's structure, and relaxing or resizing it with learned potentials"}, "ground_state": {"method": "r²SCAN+U", "program": "dft", "energy_above_hull_meV_per_atom": 19}, "notes_on_the_results": {"notes": ["The crystal's relaxation began in space group R-3 with 32 atoms in the primitive cell, and didn't keep that symmetry.", "The magnetic order is undecided, since the lowest states are too close to rank with confidence. One of them has opposed spins and no net moment, and the values are for another. The spins lie 8.1 Å or more apart and hardly couple, so they would be paramagnetic at all but the lowest temperatures.", "This is the lowest state found from 15 collinear starts. With the two compared states relaxed and with the full k-points, the best other state, in which the share of Cr–Cr pairs that are opposed is half at 8.14 Å and none at 8.21 Å, lies within 0.1 meV per Cr of it.", "The starting structure's symmetry leaves electrons in a partly filled degenerate level, so strains that split it were tried too, and led to this state.", "Parallel spins gain 161 meV per Cr on leaving the crystal's symmetry, under which the electrons share a degenerate level's orbitals equally. That comes from filling some of those orbitals rather than others, together with the distortion, and mostly from the filling if the atoms hardly move.", "The electrons with a U may settle in several states, and this is the lowest that a search found in this cell. The orbitals with a U have less symmetry than the starting structure, and the atoms were free to follow.", "In our tests on oxides of tetravalent or pentavalent Cr, so narrow a gap in r²SCAN with a U was typically a quarter of HSE06's. So it may be several times too narrow, though the only one that we could set against measurement was too wide."]}}